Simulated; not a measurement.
{"title": "Selective deposition: binding and first reactions of CF₃COOH [trifluoroacetic acid] on bare Ru(0001)", "notation": "A star marks what is bound to the surface.", "series": [{"series": "Selective deposition: CF₃COOH [trifluoroacetic acid] on each surface", "what_changes": "the surface"}, {"series": "Selective deposition: each inhibitor on bare Ru(0001)", "what_changes": "the inhibitor"}], "method": {"slab": "The slab was cut from the bulk crystal, with 4 atomic layers. The lowest 2 are held at the bulk's places. For this record DFT relaxed all but the 32 held atoms of the slab's 64 (Ru₆₄), in a periodic cell of 10.79 by 10.79 Å at 120° (1.01 nm²) that is 25 Å high.", "dft": "Plane-wave PAW DFT, with a cutoff of 570 eV (around which the plane waves fade out), a 3×3 mesh of k-points shifted from Γ by 0.5 and 0.5 of a step, Gaussian smearing of 0.2 eV and a dipole correction. Each gas is one molecule in a box, at the same cutoff. Structures were converged on r²SCAN+rVV10's own forces, to 0.03 eV/Å unless a doubt says otherwise, by our optimiser, in which a learned potential only chooses the next point. Each energy is then a single point with a search for lower electronic states, magnetic ones included. The values in optB88-vdW, rev-vdW-DF2 and RPBE are such single points on r²SCAN+rVV10's structures, and not those methods' own minima or saddles. RPBE has no dispersion term, so can put a state that dispersion binds, as it does a large adsorbed molecule, far too high.", "search_for_poses": "Poses of the whole molecule were proposed by the learned potential PET-MAD-S 1.6.0 and another learned potential, from 240 starts and by brief heating. DFT relaxed 6 of the lowest. The bound state is the lowest that stayed whole, of those and of the reactions' own starts, and a lower one may exist.", "search_for_reactions": "The sorts of reaction were chosen by rule, from the molecule's groups and the face's sites. Each was searched with the potential PET-MAD (PET-MAD-S 1.6, learned from r²SCAN without spin), with D3(BJ) added, from many docked starts at a few sites of each kind and from the lowest poses, by climbing from half-made bonds and by driving them. DFT followed the likeliest paths of the likeliest sorts, going by their tops and by how firmly their products are held. A product is its own path's, and a lower one may lie at another site. A saddle has a negative curvature in DFT, and was followed down on both sides. No barrier was searched for between the gas, the bound state and a path's own start. A lower path, or another reaction altogether, may exist.", "warnings": "The optimiser's points go through the program's interface for dynamics, which can warn of a trajectory's energy whenever the search jumps to an unrelated structure. A real change of electronic state at a given structure shows against its single point, and is then listed as a doubt.", "states": "All of these are r²SCAN+rVV10's, unless a key names another method. An atom's number is its place in the cell, and a bonded neighbour is any atom within about 1.3 times the sum of the covalent radii, which at a saddle can be a mere contact. Energies count from the surface before the step, with any arriving gas far away. An imaginary wavenumber is from DFT's curvature along a direction that the optimiser's model gave, so its size is a lower limit. Where a molecule has no bound empty level, its LUMO is a state of its box. A d band's centre is taken from 10 eV below the Fermi level to 5 eV above. The dipole is the whole cell's, and is positive where its positive end is on top. Lists of vibrations hold the other atoms still, and so can give a smaller imaginary one. Positions are those of the molecule and the atoms that hold it, with the vacuum along +z."}, "known_errors": ["This method's transition states missed our check against measurements: r²SCAN+rVV10 put 18 of 19, mostly of small molecules on silicon and metals, lower against the gas than experiments do, and was off by 0.38 eV on average (76% of their mean size, or 3.7 decades in a rate at 250 °C), and rev-vdW-DF2 by 0.30 eV (59%). A second check judged r²SCAN+rVV10's mean errors by pass marks that we fixed beforehand. Its measurements are mostly of small molecules, and its desorptions mostly of weakly bound ones, near 200 K. The 55 free-energy barriers to desorption from metals were 22% off, mostly too high, which passes, but is no better than guessing one value for all (rev-vdW-DF2 was 30% off, mostly too low, and misses). Without Au and Ag r²SCAN+rVV10's error is 32%, which would miss. The 31 on bare oxides and graphite were 18% off, which passes (rev-vdW-DF2 was 29% off, and misses). The 20 prefactors of desorption were 1.5 decades off, mostly too high, which only just passes, but is no better than guessing one value for all. The 16 free-energy barriers to a first reaction on metals were 26% off, mostly too low, which misses (rev-vdW-DF2 was 26% off, mostly too low, and misses). The 14 free-energy barriers to a layer's decomposition on metals were 51% off, mostly too high, which misses, and is no better than guessing one value for all (rev-vdW-DF2 was 50% off, and misses). The worst was four times too high, in a perfect layer that left its fragments no free site, and 3 more layers gave no value. The 10 chances that a precursor reacts at a collision were 4.2 decades off, too high in 8, which misses, and is no better than guessing one value for all (rev-vdW-DF2 was 4.0 decades off, too high in 8, and misses). About half of those references are our estimates from the dose that saturates a face, whereas the calculation is for its best site. The 12 chances that H₂ or CH₄ reacts at a collision with a metal were 1.6 decades off, too high in 12, which passes (rev-vdW-DF2 was 1.0 decades off, too high in 10, and passes). The 43 full layers' densities were 27% off, which misses. On metals the outcome was right for 42 of 43 molecules that react on heating, and 18 of 27 that leave whole, which misses. Another 5 of its slowest cases hadn't ended. No rate was checked for a precursor of Mo, Ru or Hf, on a native oxide, or for any precursor on a layer.", "In r²SCAN+rVV10, 39 bound states moved by 0.02 eV on average (1% of the binding), and by 0.2 eV at most. The tops of 34 fastest reactions moved by 0.11 eV (11% of the barrier): four were lower by 0.1 to 0.5 eV, and three were higher, the worst by 0.8 and 1.2 eV. Once a slower reaction's top fell by 0.5 eV, which made it the fastest. Both searches share their potentials and their rules for sites, so they can miss the same path.", "Outside the rates, energies are electronic ones, extrapolated to no smearing, with no zero-point, thermal or entropy terms and no spin–orbit coupling. They hold for this slab and coverage, and the slab's size wasn't varied for this case.", "The face is one ideal slab, without steps, defects or impurities other than any that its description names, and it carries one such molecule in each cell.", "These are calculated steps on ideal slabs, and no forecast of whether or where a film grows, even where the methods agree. A rule that we built on such steps called 22 of 50 published cases of selective deposition rightly (44%), where always saying “no selectivity” gets 25."], "binding": {"value": {"quantity": "adsorption energy, which is negative where it binds. With its sign turned it's the barrier to desorption, if none lies in the way of adsorption", "eV": {"r²SCAN+rVV10": -1.41, "optB88-vdW": -1.12, "rev-vdW-DF2": -1.08, "RPBE": 0.18}, "agreement": "The slab's 3 methods with dispersion agree on the sign, and span 0.33 eV, or 23% of r²SCAN+rVV10's value. RPBE, without dispersion, has the opposite sign to r²SCAN+rVV10."}, "relaxed_poses_above_the_lowest_in_r²SCAN+rVV10_eV": "0.00, 0.00, 0.08, 0.41, 0.41, 0.42. These are the relaxations' own energies, before any search for a lower magnetic state.", "held_by": "1 bond between its C and the face's Ru and 2 bonds between its O and the face's Ru", "shortest_distances_Å": {"its C to the face's Ru": 2.12, "its O to the face's Ru": 2.05}, "its_most_stretched_bond": "C–O, by 13%", "states": {"the surface alone": {"bonded_neighbours_Å": {"Ru63": "9 Ru at 2.57 to 2.70", "Ru64": "9 Ru at 2.57 to 2.70"}, "bader_charges_e": {"Ru63": -0.06, "Ru64": -0.06}, "work_function_eV": 5.15, "d_band_centres_from_the_fermi_level_eV": {"Ru63": -1.65, "Ru64": -1.65}, "dipole_e_Å": 0.02}, "the free molecule": {"bonded_neighbours_Å": {"C66": "O67 1.19, O65 1.34, C68 1.54", "O67": "C66 1.19", "F69": "C68 1.34"}, "bader_charges_e": {"C66": 1.75, "O67": -1.18, "F69": -0.66}, "homo_lumo_gap_eV": {"r²SCAN+rVV10": 5.75}}, "the bound molecule": {"bonded_neighbours_Å": {"Ru63": "C66 2.12, 9 Ru at 2.59 to 2.73", "Ru64": "O67 2.05, 9 Ru at 2.56 to 2.77", "C66": "O67 1.35, O65 1.49, C68 1.53, Ru63 2.12", "O67": "C66 1.35, Ru64 2.05", "F69": "C68 1.35"}, "bader_charges_e": {"Ru63": 0.09, "Ru64": 0.23, "C66": 0.9, "O67": -1.09, "F69": -0.66, "sum over the atoms from the gas": -0.82}, "work_function_eV": 5.27, "dipole_e_Å": -0.06}}, "vibrations": {"method": "r²SCAN+rVV10, harmonic, with imaginary wavenumbers written as negative", "moving_atoms": "C2HF3O2", "zero_point_energy_less_the_reactants_eV": -0.03, "wavenumbers_per_cm": [3637, 1254, 1211, 1150, 1128, 1071, 899, 785, 725, 621, 565, 556, 507, 478, 413, 361, 339, 224, 209, 133, 102, 63, 54, 47]}, "positions_Å": "Ru59 -1.35 14.77 12.33; Ru63 1.33 14.79 12.32; Ru64 0.04 17.15 12.32; O65 -0.69 14.77 14.42; C66 0.67 15.35 14.25; O67 0.59 16.69 14.25; C68 1.48 14.85 15.45; F69 0.92 15.25 16.61; F70 1.56 13.51 15.49; F71 2.73 15.34 15.42; H72 -1.18 15.38 15.00"}, "reactions": [{"sort": "scission of its O–H bond", "equation": "CF₃COOH → O₂CCF₃* + H*", "reacting_bonds": {"where_the_path's_search_began": "over one Ru atom", "bonds_to_break": ["O65–H72"], "pairs_that_the_search_drew_together": ["H72–Ru55", "O67–Ru55"]}, "outcome": "One saddle was found on the path. The product has a lower form, which a learned potential found and DFT relaxed, and the way to it wasn't calculated. The reaction energy is that form's.", "values": [{"quantity": "barrier, from the bound molecule to the highest saddle", "eV": {"r²SCAN+rVV10": 0.66, "optB88-vdW": 0.53, "rev-vdW-DF2": 0.51, "RPBE": 0.03}, "agreement": "The slab's 3 methods with dispersion span 0.15 eV, or 23% of r²SCAN+rVV10's value."}, {"quantity": "energy of the highest saddle, from the reactants apart", "eV": {"r²SCAN+rVV10": -0.74, "optB88-vdW": -0.59, "rev-vdW-DF2": -0.56, "RPBE": 0.21}, "agreement": "The slab's 3 methods with dispersion agree on the sign, and span 0.18 eV, or 24% of r²SCAN+rVV10's value. RPBE, without dispersion, has the opposite sign to r²SCAN+rVV10."}, {"quantity": "reaction energy with all the products on the surface, from the reactants apart", "eV": {"r²SCAN+rVV10": -2.29, "optB88-vdW": -1.97, "rev-vdW-DF2": -1.94, "RPBE": -1.01}, "agreement": "The slab's 3 methods with dispersion agree on the sign, and span 0.35 eV, or 15% of r²SCAN+rVV10's value. RPBE, without dispersion, has the same sign as r²SCAN+rVV10."}], "states": [{"state": "the path's start", "is": "a minimum", "energy_eV": -0.99, "lengths_Å": {"O65–H72": 1.02, "H72–Ru55": 2.92, "O67–Ru55": 2.16}, "bonded_neighbours_Å": {"Ru55": "O67 2.16, 9 Ru at 2.61 to 2.73", "O65": "H72 1.02, C66 1.29", "O67": "C66 1.23, Ru55 2.16", "H72": "O65 1.02"}, "bader_charges_e": {"Ru55": 0.14, "O65": -1.17, "O67": -1.21, "H72": 0.54, "sum over the atoms from the gas": -0.1}, "work_function_eV": 5.06, "dipole_e_Å": 0.07}, {"state": "the saddle", "is": "a saddle", "energy_eV": -0.74, "lengths_Å": {"O65–H72": 1.38, "H72–Ru55": 2.57, "O67–Ru55": 2.1}, "imaginary_wavenumber_per_cm": 997, "bonded_neighbours_Å": {"Ru55": "O67 2.10, 9 Ru at 2.61 to 2.75", "O65": "C66 1.25", "O67": "C66 1.25, Ru55 2.10", "H72": "Ru56 1.97, Ru51 1.97"}, "bader_charges_e": {"Ru55": 0.21, "O65": -1.14, "O67": -1.19, "H72": 0.13, "sum over the atoms from the gas": -0.47}, "work_function_eV": 5.49, "dipole_e_Å": -0.18, "other_bonds_since_the_reactants": "Ru51–H72 and Ru56–H72 formed"}, {"state": "the path's end", "is": "a minimum", "energy_eV": -2.05, "lengths_Å": {"O65–H72": 2.48, "H72–Ru55": 3.37, "O67–Ru55": 2.11}, "bonded_neighbours_Å": {"Ru55": "O67 2.11, 9 Ru at 2.59 to 2.75", "O65": "C66 1.25, Ru51 2.15", "O67": "C66 1.25, Ru55 2.11", "H72": "Ru52 1.82, Ru56 1.84, Ru51 2.01"}, "bader_charges_e": {"Ru55": 0.2, "O65": -1.19, "O67": -1.19, "H72": -0.27, "sum over the atoms from the gas": -0.93}, "work_function_eV": 5.46, "dipole_e_Å": -0.16, "other_bonds_since_the_reactants": "Ru51–O65, Ru51–H72, Ru52–H72 and Ru56–H72 formed"}, {"state": "the settled product", "bonded_neighbours_Å": {"Ru55": "O67 2.11, 9 Ru at 2.59 to 2.75", "O65": "C66 1.25, Ru51 2.11", "O67": "C66 1.26, Ru55 2.11", "H72": "Ru56 1.89, Ru57 1.90, Ru53 1.91"}, "bader_charges_e": {"Ru55": 0.19, "O65": -1.19, "O67": -1.19, "H72": -0.29}, "work_function_eV": 5.43, "dipole_e_Å": -0.15}], "vibrations_at_its_top": {"method": "r²SCAN+rVV10, harmonic, with imaginary wavenumbers written as negative", "moving_atoms": "C2HF3O2", "zero_point_energy_less_the_reactants_eV": -0.22, "wavenumbers_per_cm": [1623, 1421, 1201, 1190, 1153, 894, 780, 752, 698, 639, 602, 519, 485, 434, 304, 277, 148, 124, 106, 54, 34, 14, -10, -998]}, "positions_Å": {"the saddle": "Ru51 -1.39 5.45 12.32; Ru55 1.35 5.45 12.35; Ru56 -0.02 7.83 12.32; O65 -0.33 6.41 15.08; C66 0.74 5.79 15.28; O67 1.55 5.33 14.44; C68 1.11 5.59 16.77; F69 1.32 6.78 17.34; F70 0.11 4.98 17.41; F71 2.21 4.85 16.91; H72 -0.53 6.54 13.72", "the settled product": "Ru51 -1.36 5.46 12.33; Ru53 4.03 0.79 12.32; Ru55 1.35 5.46 12.33; Ru56 0.00 7.82 12.30; Ru57 1.36 10.13 12.32; O65 -1.13 5.48 14.43; C66 0.00 5.49 14.97; O67 1.12 5.48 14.43; C68 0.02 5.56 16.52; F69 0.38 6.80 16.89; F70 -1.17 5.29 17.04; F71 0.92 4.70 17.01; H72 0.00 9.35 13.40"}}], "rates": {"about": "Rates are by transition-state theory, from each named method's energies on r²SCAN+rVV10's structures, with a value for each temperature. The spread is the range of the methods' logarithms. rev-vdW-DF2 and optB88-vdW are close kin, so their agreement shows little. Gases are ideal, with their translation, rigid rotation, symmetry number and spin. Calculated vibrations are r²SCAN+rVV10's harmonic ones, of the whole molecule and of the surface's light atoms that it engages. A small imaginary one counts as real, and any under 50 cm⁻¹ is raised to that. Every site is taken to cover 0.2 nm², to match the calculated one, to ignore its neighbours and to trap each molecule that strikes it while it's empty. Desorption follows from that by detailed balance. “At once” marks a constant over kT/h, about 10¹³ s⁻¹, where this theory fails and no spread is given. A reaction's rate is how fast an unreacted site is converted for good, if that were its only reaction. A product can fall back until its by-product leaves, or until a further step uses it up, which is assumed to take a second. Only the time that a site spends unreacted is counted, so a rate can exceed that step's. An H atom that splits off an arriving molecule on a metal is assumed not to return. The rate includes the wait for a molecule, so it can't exceed the collisions, and methods that all reach that limit may still differ on the barrier. Tunnelling, other conformers and a weakly bound molecule's free gliding are left out, so the spread isn't the whole error. These are single steps on an ideal face, and not rates of growth.", "celsius": [150, 250, 350, 450], "gas_pressure_Pa": 10, "log10_collisions_with_a_site_per_second": [4.4, 4.3, 4.3, 4.3], "the_whole_molecule": {"vibrations": "calculated", "entropy_of_adsorption_J_per_mol_K_at_250_C_and_1_bar": -195, "desorption": {"log10_prefactor_per_second_at_250_C": 18.3, "arrhenius_activation_energy_eV_at_250_C": {"r²SCAN+rVV10": 1.36, "rev-vdW-DF2": 1.03, "optB88-vdW": 1.07}, "log10_rate_constant_per_second": {"r²SCAN+rVV10": [2.0, 5.2, 7.3, 8.7], "rev-vdW-DF2": [6.0, 8.3, 9.9, 11.0], "optB88-vdW": [5.5, 7.9, 9.6, 10.7], "spread": [4.0, 3.1, 2.6, 2.3]}}, "log10_share_of_sites_taken_if_it_did_not_react": {"r²SCAN+rVV10": [0.0, -0.9, -3.0, -4.5], "rev-vdW-DF2": [-1.6, -4.0, -5.6, -6.8], "optB88-vdW": [-1.1, -3.6, -5.3, -6.5], "spread": [1.6, 3.1, 2.6, 2.3]}}, "reactions": [{"equation": "CF₃COOH → O₂CCF₃* + H*", "note": "By r²SCAN+rVV10 at 450 °C its H could return within a second, so its rate holds only if that H is carried off.", "vibrations": "calculated", "over_its_transition_state_from_the_bound_molecule": {"log10_prefactor_per_second_at_250_C": 14.3, "arrhenius_activation_energy_eV_at_250_C": {"r²SCAN+rVV10": 0.53, "rev-vdW-DF2": 0.38, "optB88-vdW": 0.39}, "log10_rate_constant_per_second": {"r²SCAN+rVV10": [8.0, 9.2, 10.0, 10.6], "rev-vdW-DF2": [9.8, 10.6, 11.2, 11.7], "optB88-vdW": [9.6, 10.5, 11.1, 11.6], "spread": [1.8, 1.4, 1.2, 1.1]}}, "log10_reverse_rate_constant_per_second": {"r²SCAN+rVV10": [-3.9, -0.5, 1.8, 3.5], "rev-vdW-DF2": [-1.9, 1.2, 3.2, 4.7], "optB88-vdW": [-1.9, 1.1, 3.2, 4.7], "spread": [2.0, 1.7, 1.4, 1.2]}, "log10_chance_that_a_colliding_molecule_reacts_before_it_leaves": {"r²SCAN+rVV10": [0.0, 0.0, 0.0, 0.0], "rev-vdW-DF2": [0.0, 0.0, 0.0, -0.1], "optB88-vdW": [0.0, 0.0, 0.0, -0.1], "spread": [0.0, 0.0, 0.0, 0.1]}, "log10_rate_per_site_per_second": {"r²SCAN+rVV10": [4.4, 4.3, 4.3, 4.3], "rev-vdW-DF2": [4.4, 4.3, 4.3, 4.2], "optB88-vdW": [4.4, 4.3, 4.3, 4.2], "spread": [0.0, 0.0, 0.0, 0.1]}}]}, "run_times": ["placing of the adsorbate's starts, by geometry alone: 2 s on 4 vCPUs (AMD EPYC).", "relaxations with a learned potential, and not DFT, 2 runs (72 atoms): 2 to 28 s each on one shared H100.", "anneals by molecular dynamics, and relaxations with a learned potential, and not DFT, 2 runs (72 atoms): 38 to 75 s each on one shared H100.", "search for poses with the learned potential PET-MAD-S 1.6.0 and D3 (72 atoms): 1,156 s on 16 vCPUs (AMD EPYC).", "r²SCAN+rVV10 relaxation, with the learned potential PET-MAD choosing the steps, 8 runs (64 to 72 atoms): 169 to 319 s each on 16 vCPUs (AMD EPYC, Intel Xeon).", "r²SCAN+rVV10 single point, with a search for lower electronic states, 6 runs (64 to 72 atoms): 610 to 2,600 s each on 16 vCPUs (AMD EPYC, Intel Xeon).", "r²SCAN+rVV10 relaxation of a molecule in the DFT code, with the learned potential PET-MAD choosing the steps (8 atoms): 21 s on 8 vCPUs (AMD EPYC).", "r²SCAN+rVV10 single point of a molecule in the DFT code, with a search for lower electronic states (8 atoms): 18 s on 8 vCPUs (AMD EPYC).", "search for the step's paths with the learned potential PET-MAD and D3(BJ) (72 atoms): 1,328 s on 16 vCPUs (AMD EPYC).", "r²SCAN+rVV10 search for saddles and their ends in the DFT code, with the learned potential PET-MAD choosing the steps (72 atoms): 2,149 s on 16 vCPUs (AMD EPYC).", "rev-vdW-DF2 single point, with a search for lower electronic states, 3 runs (64 to 72 atoms): 355 to 488 s each on 16 vCPUs (AMD EPYC, Intel Xeon).", "optB88-vdW single point, with a search for lower electronic states, 3 runs (64 to 72 atoms): 272 to 863 s each on 16 vCPUs (AMD EPYC, Intel Xeon).", "RPBE single point, with a search for lower electronic states, 3 runs (64 to 72 atoms): 272 to 574 s each on 16 vCPUs (AMD EPYC, Intel Xeon).", "rev-vdW-DF2 single point of a molecule in the DFT code, with a search for lower electronic states (8 atoms): 17 s on 8 vCPUs (AMD EPYC).", "optB88-vdW single point of a molecule in the DFT code, with a search for lower electronic states (8 atoms): 18 s on 8 vCPUs (AMD EPYC).", "RPBE single point of a molecule in the DFT code, with a search for lower electronic states (8 atoms): 10 s on 8 vCPUs (AMD EPYC).", "rev-vdW-DF2 single points on 3 structures in the DFT code, with a search for lower electronic states (72 atoms): 905 s on 16 vCPUs (AMD EPYC).", "optB88-vdW single points on 3 structures in the DFT code, with a search for lower electronic states (72 atoms): 1,043 s on 16 vCPUs (AMD EPYC).", "RPBE single points on 3 structures in the DFT code, with a search for lower electronic states (72 atoms): 902 s on 16 vCPUs (AMD EPYC).", "r²SCAN+rVV10 force constants by finite differences in the DFT code, 3 runs (72 atoms): 2,232 to 6,059 s each on 16 vCPUs (AMD EPYC, Intel Xeon).", "r²SCAN+rVV10 force constants by finite differences in the DFT code (8 atoms): 187 s on 8 vCPUs (AMD EPYC)."]}